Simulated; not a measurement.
{"formula": "C10H17N3O5S", "space_group": "P2_1", "property": "electric field gradients and quadrupole couplings", "method": {"name": "r²SCAN+rVV10", "program": "dft", "known_error": "In our tests on 74 crystals, 83 quadrupole couplings of various elements lay typically 10% from the measured ones, and within 25% four times in five, though small ones can be far off."}, "notes": ["The gradients are for atoms at rest. Vzz is the tensor's principal value of largest size. A coupling is the size of eQVzz/h, for the isotope's tabulated quadrupole moment Q (Stone, IAEA, INDC(NDS)-0833, 2021). A site's number counts its element's sites in the structure's order.", "Our tests had no ²H, and no ¹⁴N in a molecule. Where water or a CH₃, NH₃ or NH₄ group turns, a measured coupling is an average, and can be far smaller.", "The remaining notes are on the crystal's structure and ground state.", "In a crystal of molecules, the gap in r²SCAN+rVV10 was typically 35 to 45% narrower than by G₀W₀ in our tests."], "caution": "Some of these results are doubtful; see the notes after them.", "values": {"sites": {"C1": {"Vzz_1e21_V_per_m2": -3.83, "asymmetry": 0.03}, "C2": {"Vzz_1e21_V_per_m2": 0.34, "asymmetry": 0.46}, "C3": {"Vzz_1e21_V_per_m2": -3.35, "asymmetry": 0.25}, "C4": {"Vzz_1e21_V_per_m2": 2.2, "asymmetry": 0.61}, "C5": {"Vzz_1e21_V_per_m2": 0.79, "asymmetry": 0.35}, "C6": {"Vzz_1e21_V_per_m2": 0.45, "asymmetry": 0.72}, "C7": {"Vzz_1e21_V_per_m2": 3.39, "asymmetry": 0.28}, "C8": {"Vzz_1e21_V_per_m2": -0.32, "asymmetry": 0.63}, "C9": {"Vzz_1e21_V_per_m2": -3.54, "asymmetry": 0.03}, "C10": {"Vzz_1e21_V_per_m2": 2.69, "asymmetry": 0.61}, "H1": {"Vzz_1e21_V_per_m2": 2.79, "asymmetry": 0.03, "isotope": "2H", "quadrupole_coupling_size_MHz": 0.193, "highest_NQR_line_MHz": 0.146}, "H2": {"Vzz_1e21_V_per_m2": 3.46, "asymmetry": 0.16, "isotope": "2H", "quadrupole_coupling_size_MHz": 0.239, "highest_NQR_line_MHz": 0.189}, "H3": {"Vzz_1e21_V_per_m2": 2.82, "asymmetry": 0.02, "isotope": "2H", "quadrupole_coupling_size_MHz": 0.195, "highest_NQR_line_MHz": 0.147}, "H4": {"Vzz_1e21_V_per_m2": 2.22, "asymmetry": 0.16, "isotope": "2H", "quadrupole_coupling_size_MHz": 0.153, "highest_NQR_line_MHz": 0.121}, "H5": {"Vzz_1e21_V_per_m2": 2.9, "asymmetry": 0.12, "isotope": "2H", "quadrupole_coupling_size_MHz": 0.201, "highest_NQR_line_MHz": 0.156}, "H6": {"Vzz_1e21_V_per_m2": 3.86, "asymmetry": 0.12, "isotope": "2H", "quadrupole_coupling_size_MHz": 0.267, "highest_NQR_line_MHz": 0.208}, "H7": {"Vzz_1e21_V_per_m2": 2.97, "asymmetry": 0.09, "isotope": "2H", "quadrupole_coupling_size_MHz": 0.205, "highest_NQR_line_MHz": 0.159}, "H8": {"Vzz_1e21_V_per_m2": 2.84, "asymmetry": 0.04, "isotope": "2H", "quadrupole_coupling_size_MHz": 0.196, "highest_NQR_line_MHz": 0.149}, "H9": {"Vzz_1e21_V_per_m2": 3.58, "asymmetry": 0.11, "isotope": "2H", "quadrupole_coupling_size_MHz": 0.248, "highest_NQR_line_MHz": 0.192}, "H10": {"Vzz_1e21_V_per_m2": 2.67, "asymmetry": 0.08, "isotope": "2H", "quadrupole_coupling_size_MHz": 0.185, "highest_NQR_line_MHz": 0.142}, "H11": {"Vzz_1e21_V_per_m2": 2.74, "asymmetry": 0.05, "isotope": "2H", "quadrupole_coupling_size_MHz": 0.189, "highest_NQR_line_MHz": 0.144}, "H12": {"Vzz_1e21_V_per_m2": 2.84, "asymmetry": 0.25, "isotope": "2H", "quadrupole_coupling_size_MHz": 0.196, "highest_NQR_line_MHz": 0.159}, "H13": {"Vzz_1e21_V_per_m2": 3.12, "asymmetry": 0.18, "isotope": "2H", "quadrupole_coupling_size_MHz": 0.216, "highest_NQR_line_MHz": 0.171}, "H14": {"Vzz_1e21_V_per_m2": 3.47, "asymmetry": 0.11, "isotope": "2H", "quadrupole_coupling_size_MHz": 0.24, "highest_NQR_line_MHz": 0.186}, "H15": {"Vzz_1e21_V_per_m2": 3.98, "asymmetry": 0.11, "isotope": "2H", "quadrupole_coupling_size_MHz": 0.275, "highest_NQR_line_MHz": 0.214}, "H16": {"Vzz_1e21_V_per_m2": 2.73, "asymmetry": 0.07, "isotope": "2H", "quadrupole_coupling_size_MHz": 0.188, "highest_NQR_line_MHz": 0.145}, "H17": {"Vzz_1e21_V_per_m2": 3.23, "asymmetry": 0.15, "isotope": "2H", "quadrupole_coupling_size_MHz": 0.223, "highest_NQR_line_MHz": 0.175}, "O1": {"Vzz_1e21_V_per_m2": 14.4, "asymmetry": 0.47, "isotope": "17O", "quadrupole_coupling_size_MHz": 8.9, "highest_NQR_line_MHz": 2.57}, "O2": {"Vzz_1e21_V_per_m2": 15.3, "asymmetry": 0.78, "isotope": "17O", "quadrupole_coupling_size_MHz": 9.49, "highest_NQR_line_MHz": 2.6}, "O3": {"Vzz_1e21_V_per_m2": 14.1, "asymmetry": 0.68, "isotope": "17O", "quadrupole_coupling_size_MHz": 8.71, "highest_NQR_line_MHz": 2.43}, "O4": {"Vzz_1e21_V_per_m2": -13.9, "asymmetry": 0.77, "isotope": "17O", "quadrupole_coupling_size_MHz": 8.63, "highest_NQR_line_MHz": 2.37}, "O5": {"Vzz_1e21_V_per_m2": -13.4, "asymmetry": 0.8, "isotope": "17O", "quadrupole_coupling_size_MHz": 8.28, "highest_NQR_line_MHz": 2.26}, "N1": {"Vzz_1e21_V_per_m2": -7.83, "asymmetry": 0.27, "Vzz_axis": "at 88° to the line to its nearest atom, an H", "isotope": "14N", "quadrupole_coupling_size_MHz": 3.87, "highest_NQR_line_MHz": 3.16}, "N2": {"Vzz_1e21_V_per_m2": -9.07, "asymmetry": 0.69, "Vzz_axis": "at 90° to the line to its nearest atom, an H", "isotope": "14N", "quadrupole_coupling_size_MHz": 4.48, "highest_NQR_line_MHz": 4.13}, "N3": {"Vzz_1e21_V_per_m2": -8.45, "asymmetry": 0.84, "Vzz_axis": "at 40° to its shortest bond (to C)", "isotope": "14N", "quadrupole_coupling_size_MHz": 4.18, "highest_NQR_line_MHz": 4.01}, "S": {"Vzz_1e21_V_per_m2": 22.4, "asymmetry": 0.46, "isotope": "33S", "quadrupole_coupling_size_MHz": 37.5, "highest_NQR_line_MHz": 19.4}}}, "structure": {"cell": {"a": 4.599, "b": 10.158, "c": 13.464, "beta": 98.41}, "sites": [["C", "2a", 0.0191, 0, 0.4611], ["C", "2a", 0.0745, 0.4666, 0.6386], ["C", "2a", 0.0566, 0.0271, 0.2865], ["C", "2a", 0.0715, 0.8988, 0.8424], ["C", "2a", 0.1706, 0.68, 0.2967], ["C", "2a", 0.236, 0.0948, 0.4875], ["C", "2a", 0.2759, 0.5505, 0.2589], ["C", "2a", 0.2795, 0.1232, 0.3103], ["C", "2a", 0.3602, 0.1566, 0.4124], ["C", "2a", 0.4108, 0.1807, 0.231], ["H", "2a", -0.0147, 0.7179, 0.2445], ["H", "2a", 0.0293, 0.92, 0.6926], ["H", "2a", 0.1045, 0.669, 0.3707], ["H", "2a", 0.2014, 0.4407, 0.8232], ["H", "2a", 0.2451, 0.3937, 0.6583], ["H", "2a", 0.2648, 0.3873, 0.4867], ["H", "2a", 0.3038, 0.1219, 0.5651], ["H", "2a", 0.3456, 0.7531, 0.302], ["H", "2a", 0.3136, 0.1013, 0.9762], ["H", "2a", 0.3289, 0.1481, 0.155], ["H", "2a", 0.3581, 0.563, 0.1877], ["H", "2a", 0.3684, 0.763, 0.9072], ["H", "2a", 0.3574, 0.7807, 0.6202], ["H", "2a", 0.354, 0.5926, 0.0294], ["H", "2a", 0.3326, 0.8997, 0.1396], ["H", "2a", 0.4547, 0.5096, 0.3125], ["H", "2a", 0.4794, 0.2872, 0.8974], ["O", "2a", -0.0193, 0.9978, 0.1891], ["O", "2a", 0.0957, 0.4421, 0.4626], ["O", "2a", 0.4424, 0.7537, 0.5601], ["O", "2a", 0.4798, 0.355, 0.8452], ["O", "2a", 0.4911, 0.1557, 0.9808], ["N", "2a", 0.0422, 0.4534, 0.2443], ["N", "2a", 0.2807, 0.8065, 0.8407], ["N", "2a", 0.3791, 0.7672, 0.7544], ["S", "2a", 0.025, 0.4354, 0.0428]], "relaxed_in": "r²SCAN+rVV10", "starting_structure": "a measured one from the Crystallography Open Database"}, "ground_state": {"method": "r²SCAN+rVV10", "program": "dft", "energy_above_hull_meV_per_atom": 177, "magnetic_order": "none"}, "notes_on_the_results": {"notes": ["By Löwdin's projections, N1's p orbital along the axis of Vzz holds 1.60 electrons, and the two across it 1.23 each on average; N2's p orbital along the axis of Vzz holds 1.58 electrons, and the two across it 1.17 each on average; N3's p orbital along the axis of Vzz holds 1.53 electrons, and the two across it 1.15 each on average. These counts move charge from anions to cations, so they compare only between sites with like neighbours, and to about 0.03 electron. In our tests such counts followed large changes of a gradient, but not always those of about 10%.", "Where the asymmetry is near 1, Vzz's sign and axis say little."]}, "run_times": {"this_property": ["r²SCAN+rVV10 single point with electric field gradients (72 atoms, 72 k-points): 61 s on 16 vCPUs (Intel Xeon).", "r²SCAN+rVV10 single point (72 atoms, 72 k-points): 93 s on 16 vCPUs (Intel Xeon).", "Together these used 41 vCPU-minutes."]}}